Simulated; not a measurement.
{"formula": "Y3As2", "space_group": "P-3m1", "property": "electric field gradients and quadrupole couplings", "method": {"name": "r²SCAN+rVV10", "program": "dft", "known_error": "In our tests on 74 crystals, 83 quadrupole couplings of various elements lay typically 10% from the measured ones, and within 25% four times in five, though small ones can be far off."}, "notes": ["The gradients are for atoms at rest. Vzz is the tensor's principal value of largest size. A coupling is the size of eQVzz/h, for the isotope's tabulated quadrupole moment Q (Stone, IAEA, INDC(NDS)-0833, 2021). A site's number counts its element's sites in the structure's order."], "caution": "Some of these results are doubtful; see the notes after them.", "structure": {"cell": {"a": 4.058, "c": 9.573}, "sites": [["Y", "1a", 0, 0, 0], ["Y", "2d", "1/3", "2/3", 0.3395], ["As", "2d", "1/3", "2/3", 0.8232]], "relaxed_in": "r²SCAN+rVV10", "starting_structure": "a calculated one from the Alexandria database"}, "values": {"sites": {"Y1": {"Vzz_1e21_V_per_m2": -0.09, "asymmetry": 0.0}, "Y2": {"Vzz_1e21_V_per_m2": -0.41, "asymmetry": 0.0}, "As": {"Vzz_1e21_V_per_m2": 3.6, "asymmetry": 0.0, "Vzz_axis": "along c", "isotope": "75As", "quadrupole_coupling_size_MHz": 27.0, "highest_NQR_line_MHz": 13.5}}}, "ground_state": {"method": "r²SCAN+rVV10", "program": "dft", "energy_above_hull_meV_per_atom": 72, "magnetic_order": "none"}, "notes_on_the_results": {"notes": ["By Löwdin's projections, As's p orbital along the axis of Vzz holds 1.33 electrons, and the two across it 1.36 each on average. These counts move charge from anions to cations, so they compare only between sites with like neighbours, and to about 0.03 electron. In our tests an imbalance of under 0.2 electron followed the gradient poorly.", "At Y1 and Y2, a coarser mesh of k-points may change the gradient by up to a quarter, or by 0.04 × 10²¹ V/m² where it is small.", "The remaining notes are on the crystal's structure and ground state.", "Another structure of this formula, one built by analogy in space group Pnma, lies 20 meV per atom below the crystal."]}, "run_times": {"this_property": ["r²SCAN+rVV10 single point with electric field gradients, 2 runs (5 atoms): 6 s (1,701 k-points) and 8 s (3,087 k-points) on 16 vCPUs (AMD EPYC).", "r²SCAN+rVV10 single point (5 atoms, 882 k-points): 19 s on 4 vCPUs (Intel Xeon).", "Together these used 5.0 vCPU-minutes."]}}